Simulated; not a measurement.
{"formula": "BaLa2Sc2O7", "space_group": "P4_2/mnm", "property": "point defect", "of": {"defect": "La on Sc's site"}, "method": {"name": "r²SCAN supercell at one k-point, searched from several starting structures in PBEsol, relaxed in VASP, given its energies by single points in our DFT code, corrected for its size, and set against HSE06's band edges", "program": "VASP 6.6.1 for the supercells' structures, with our DFT code for their energies, our DFT code for the band edges and the permittivity, and pydefect 0.10.1 for the correction", "known_error": "This sort of defect wasn't checked systematically, but donors' levels deeper than 0.1 eV were 0.4 eV from measured ones on average, and anion vacancies' 0.6 eV, and localised holes were up to 0.8 eV too deep; formation energies were 0.5 eV off for Schottky and Frenkel pairs, nearly all in halides, and a like calculation of neutral oxygen vacancies was 0.8 eV off. All those tests but the oxygen vacancies' had VASP's energies for the supercells, and not our DFT code's. The cells weren't relaxed again in our DFT code, which would usually change the energies only slightly. A capture's relaxation and emission peak are more sensitive to that."}, "notes": ["O₂ is taken as no richer than at 1000 K and 1 bar, and all else is at 0 K.", "An electron that might trap itself beside it wasn't sought. This La has no valence electron left to give once the defect's charge is 0, so at +2 the further holes are on the host's atoms. Only the nearest neighbours are listed, so longer bonds may be left out. HSE06 often makes so wide a gap too narrow, by a few tenths of an eV or, in the widest, by over 2 eV, so levels may lie further from one edge or both than is given, and one just inside the true gap may be missed. The edges' error also passes into the formation energies of charged states, and of those with a shallow or localised carrier.", "The remaining notes are on the crystal's structure and ground state.", "The gap in r²SCAN is typically 20 to 30% too narrow, by our tests."], "caution": "Some of these results are doubtful; see the notes after them.", "values": {"host_band_gap_eV": 5.33, "stable_charges": [2, 1, 0], "transition_levels": [{"charges": "+2/+1", "above_valence_band_eV": null, "below_conduction_band_eV": null}, {"charges": "+1/0", "above_valence_band_eV": 0.75, "below_conduction_band_eV": 4.58, "kind": "hole localised at the defect"}], "formation_energy_with_fermi_level_at_valence_band_top_eV": {"+2": null, "+1": 0.82, "0": 1.57}, "formation_energy_with_fermi_level_in_mid_gap_eV": 1.57, "growth_for_these_energies": {"favours_the_defect": "most", "chemical_potentials_from_elements_at_0_K_eV": {"La": -7.56, "Sc": -8.48}, "in_equilibrium_with": ["solid La₂O₃ from the Materials Project", "solid BaLa₂O₄ from the Materials Project"]}, "opposite_growth": {"chemical_potentials_from_elements_at_0_K_eV": {"La": -0.57, "Sc": -0.72}, "in_equilibrium_with": ["solid LaScO₃ from the Materials Project", "solid Ba₂LaSc₃O₈ from our own calculations"], "adds_to_formation_energy_eV": 0.77}, "unpaired_electrons": {"+2": null, "+1": 1, "0": 0}, "capture_of_a_carrier": {"charge_before": 1, "captures": "electron", "zero_phonon_line_eV": 4.58, "relaxation_energy_eV": 1.17, "mean_phonon_energy_meV": 53, "huang_rhys_factor": 21.9, "classical_barrier_to_nonradiative_capture_eV": 2.49, "emission_peak_if_radiative_eV": 3.41, "emission_width_at_300_K_eV": 0.67}}, "structure": {"cell": {"a": 5.824, "c": 20.663}, "sites": [["Ba", "4f", 0.2418, 0.2418, 0], ["La", "8j", 0.23, 0.23, 0.1836], ["Sc", "8j", 0.2443, 0.2443, 0.4007], ["O", "4e", 0, 0, 0.0942], ["O", "4e", 0, 0, 0.376], ["O", "4g", 0.2813, 0.7187, 0], ["O", "8h", 0, 0.5, 0.11], ["O", "8j", 0.305, 0.305, 0.2921]], "relaxed_in": "r²SCAN", "starting_structure": "a calculated one from the Materials Project"}, "ground_state": {"method": "r²SCAN", "program": "our DFT code", "energy_above_hull_meV_per_atom": 0, "magnetic_order": "none"}, "notes_on_the_results": {"notes": ["Charges from +2 to −2 were calculated, in a supercell of 192 atoms whose images lie 11.6 Å apart. There, at one mean-value k-point, away from Γ, VASP relaxed 17 defect structures with PBEsol, and then, with r²SCAN, the best at each charge that the defect held. A relaxation stops, often at its first step in the second functional, once it is predicted to gain under 4 meV more in the first or 8 meV in the second, and that gain is counted. One that runs out of steps may have up to 50 meV left. The size correction (after Kumagai and Oba) uses a static permittivity of 25.", "Aligned by the mean electrostatic potential, HSE06's valence-band top lies 0.69 eV below r²SCAN's, and its conduction-band bottom 0.38 eV above r²SCAN's, whose gap is 4.26 eV with the supercell's settings. Unless it is said below, a deep level stays put while those edges move, so its depth changes by that edge's shift.", "The formation energies and levels are from single points in our DFT code with r²SCAN, at the same k-point, on the structures that VASP relaxed: the perfect cell's and the defect's at charges of +2, +1 and 0, and also as the trapped hole distorts it. The elements' energies are our DFT code's too, as the chemical potentials are. The structures, the spins, the orbitals that decide which states count and the relaxation that follows a capture are VASP's. So are r²SCAN's own gap and band edges above, and the energy by which the perfect crystal traps a carrier, which therefore compares only roughly with the energies here.", "The level (+2/+1) isn't settled, since if the localised hole comes out too deep, it comes out too near the valence band. At the level (+1/0) the hole is localised on a pair of O that were 2.88 Å apart. Its energy is taken from the orbital that it empties, in the distorted cell with that orbital filled, since r²SCAN would spread it out, and moves with the valence-band top from r²SCAN to HSE06.", "At a charge of 0, it has 6 O at 2.27 to 2.59 Å, where Sc had 6 O at 2.06 to 2.30 Å. At a charge of +2, it has 7 O at 2.27 to 2.49 Å, where Sc had 6 O at 2.06 to 2.30 Å, and 2 O atoms have moved 2.0 to 2.7 Å off their sites, and two O have formed a bond of 1.48 Å. At a charge of +1 the defect has the localised hole. It is shared by two O, which close from 2.88 to 2.45 Å and hold 44% and 35% of its orbital.", "At a charge of +1 the defect can capture an electron from the conduction-band bottom, which frees 4.58 eV. The atoms then move, by 3.3 amu^½ Å in mass-weighted distance, and give 1.17 eV to phonons, so the emission peaks at 3.41 eV. Of that relaxation, 0.22 eV is the correction for the cell's size, mostly for the ions' polarisation beyond it. The motion and its forces are only those within the cell. By the forces that set off that motion, the phonons' mean energy is 53 meV, and so the Huang–Rhys factor is 22. That makes the band 0.59 eV wide at half its height in the cold, and 0.67 eV at 300 K. The two states' parabolas cross 2.5 eV up, which is the classical barrier to capture without light. Any error in HSE06's gap passes into these energies. Stiff modes rule the phonons' mean energy, so the Huang–Rhys factor is a lower bound. In our tests in GaN, this method's emission peaks were 0.15 to 0.9 eV too low.", "Where La has a partly filled d or f shell, its levels are less sure, since r²SCAN misplaces such a shell. Much of the conduction-band bottom lies on La, whose 4f levels r²SCAN misplaces, so the defect's levels are less sure than usual.", "By this method a hole also traps itself in the perfect crystal, by 0.51 eV, so no more than the rest of its depth binds it to the defect.", "With two or more holes, this defect may have a lower structure than the search found, since the atoms around it can then bond or move in more ways than were tried. So the values that this is likeliest to change aren't given, and the others are for the structures that were found."]}, "run_times": {"this_property": ["Our DFT code, r²SCAN single point (48 atoms, 16 k-points): 43 s on 4 vCPUs (Intel Xeon).", "Our DFT code, r²SCAN single point, 5 runs (192 atoms, 1 k-point): from 85 s to 17 min (spin-polarised, charged cell) on 16 vCPUs (Intel Xeon), summing to 35 min.", "Our DFT code, HSE06 single point with band energies (48 atoms, 16 k-points, bands at 2 k-points): 7.2 min on 32 vCPUs (Intel Xeon).", "Our DFT code, r²SCAN single point with band energies (48 atoms, 36 k-points, bands at 4 k-points): 24 s on 16 vCPUs (Intel Xeon).", "Our DFT code, r²SCAN single point with band energies (48 atoms, 36 k-points, bands at 14 k-points): 6.3 min on 4 vCPUs (Intel Xeon).", "Our DFT code, r²SCAN DFPT Γ-point phonons, permittivity and Born charges with their ground state (48 atoms, 16 k-points, 16-point k-mesh for the field's response in a reduced basis): 25 min on 16 vCPUs (AMD EPYC).", "pydefect, finite-size charge corrections, 23 runs: 2 to 14 s each on 4 vCPUs, summing to 2.0 min.", "Its runs, timed or not, include those on the perfect crystal, and any on an element, but not those behind its hull of competing phases."]}}